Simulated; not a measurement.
{"formula": "Zr5Ge3", "space_group": "P6_3/mcm", "property": "thermal expansion", "method": {"name": "the quasi-harmonic approximation to first order (Grüneisen's relation), by finite displacements in r²SCAN", "program": "The DFT code for the forces and stresses, with our own scripts for the phonons and their sums", "known_error": "In our test of r²SCAN on 24 metals, mostly elements, the mean coefficient near 300 K was typically 10% from the measured one, and nine in ten were within 27%, while along an axis r²SCAN and PBEsol differed by up to 7 × 10⁻⁶/K in seven metals, and by 17 in a layered one."}, "notes": ["The phonons are frozen waves at one special wavevector, in a supercell of 64 atoms, with the crystal pulled and pushed by up to 0.8%.", "The modes and the stiffness are kept as at 0 K, so above 300 K a real crystal's coefficient usually rises further than these do.", "The full quasi-harmonic approximation, which lets the crystal soften as it swells and here, as a simplification, takes each frequency as a straight line in the strain, is no surer than the first order.", "In our test, a finer set of wavevectors typically moved the Grüneisen parameter of a group of modes by under 0.1, but by up to 0.4, and its mean frequency by up to 6%.", "The listed modes are at the volume of 0 K, and their Grüneisen parameters are for pressure from all sides. A single mode's is less sure than a group's, above all at a low frequency.", "In a metal the axes are much less sure than their mean.", "Left out are defects, melting and other changes of phase, and any anharmonicity beyond the modes' shift with strain.", "A mean coefficient is over the directions, and at one temperature unless a range is named. The bulk moduli are Reuss's bound. Those at 0 and 300 K are the static lattice's at those temperatures' volumes, so they have only the softening that comes from swelling. The modes are grouped by frequency, and their Grüneisen parameters are weighted by heat capacity. Those, the thermal pressures and any compliances are at the volume of 0 K with zero-point motion, and the mean coefficient is the thermal pressure over three times the modulus there.", "Wavevectors q are in the reciprocal axes of the conventional cell."], "structure": {"cell": {"a": 8.081, "c": 5.617}, "sites": [["Zr", "4d", "1/3", "2/3", 0], ["Zr", "6g", 0.2544, 0, 0.25], ["Ge", "6g", 0.6125, 0, 0.25]], "relaxed_in": "r²SCAN", "starting_structure": "a calculated one from the Materials Project"}, "values": {"mean_linear_expansion_at_300_K_1e-6_per_K": 7.8, "expansion_by_axis_at_300_K_1e-6_per_K": {"a": 5.3, "b": 5.3, "c": 12.8}, "thermal_pressure_by_axis_at_300_K_MPa_per_K": {"a": 2.5, "b": 2.5, "c": 3.7}, "compliances_at_0_K_per_TPa": {"S11 + S12": 3.14, "S13": -0.72, "S33": 4.5}, "mean_linear_expansion_by_temperature_1e-6_per_K": {"100 K": 5.1, "200 K": 7.2, "300 K": 7.8, "400 K": 8.0, "500 K": 8.2, "700 K": 8.3, "1000 K": 8.4, "1300 K": 8.5}, "mean_linear_expansion_from_300_to_1000_K_1e-6_per_K": 8.2, "fully_quasi_harmonic_expansion_at_300_K_1e-6_per_K": 8.1, "electrons_part_of_expansion_1e-6_per_K": 0.1, "mean_gruneisen_parameter_at_300_K": 1.49, "mean_frequency_by_third_of_the_modes_cm-1": {"lowest": 110, "middle": 166, "highest": 234}, "gruneisen_parameter_by_third_of_the_modes": {"lowest": 1.4, "middle": 1.5, "highest": 1.6}, "part_of_mean_expansion_by_third_of_the_modes_1e-6_per_K": {"lowest": 2.5, "middle": 2.6, "highest": 2.6}, "thermal_pressure_at_300_K_MPa_per_K": 3.0, "zero_point_swelling_percent_of_volume": 0.31, "volume_at_300_K_Å3_per_atom": 20.01, "density_at_300_K_g_per_cm3": 6.99, "static_bulk_modulus_GPa": 128, "bulk_modulus_at_0_K_GPa": 126, "bulk_modulus_at_300_K_GPa": 124, "heat_capacity_at_constant_pressure_at_300_K_J_per_K_mol_atoms": 24.1, "specific_heat_at_300_K_J_per_g_K": 0.286, "electrons_part_of_heat_capacity_J_per_K_mol_atoms": 0.3, "calculated_wavevectors": [{"at": "q = (0, 0, 1/4)", "modes_as_cm-1_and_gruneisen_parameter": [[47, 1.3], [47, 1.3], [82, 1.7], [103, 0.8], [103, 0.8], [112, 1.0], [112, 1.0], [116, 1.8], [116, 1.8], [122, 1.9], [129, 1.3], [129, 1.3], [129, 1.7], [131, 1.6], [136, 1.4], [136, 1.4], [146, 1.3], [146, 1.5], [152, 1.3], [153, 1.4], [153, 1.4], [155, 1.7], [155, 1.7], [168, 1.4], [168, 1.4], [173, 1.81], [174, 1.48], [177, 1.61], [177, 1.61], [178, 1.7], [191, 1.56], [191, 1.56], [204, 1.51], [208, 1.72], [208, 1.72], [209, 1.58], [229, 1.35], [229, 1.62], [229, 1.62], [234, 1.66], [234, 1.66], [239, 1.68], [239, 1.68], [247, 1.57], [247, 1.57], [250, 1.61], [262, 1.5], [276, 1.69]]}]}, "measured": ["Measured: density 7.29 g/cm³ (Mn5Si3 type, x-ray density)."], "ground_state": {"method": "r²SCAN", "program": "dft", "energy_above_hull_meV_per_atom": 0, "magnetic_order": "none"}, "notes_on_the_results": {"notes": ["The wavevectors were chosen by the learned potentials PET-OMAD and PET-MAD, which give 9.9 and 9.2 × 10⁻⁶/K for the mean coefficient, on structures that the potentials relaxed and DFT didn't. In our tests such a set typically missed a denser one's mean coefficient by 1%, and one time in ten by 4%, and an axis by three times as much.", "No mode at these wavevectors has a negative Grüneisen parameter.", "In DFT the crystal has no imaginary mode at the wavevectors that were calculated for these numbers, near the volume that zero-point motion gives it. The electrons are smeared by 0.25 eV, which can hide an instability that comes from states near the Fermi level. The crystal is stable throughout the zone in the learned potentials PET-OMAD, PET-MAD and PET-OMat, on structures that the potentials relaxed and DFT didn't.", "A separate calculation of its harmonic spectrum, by frozen waves, found no imaginary mode at its own wavevectors."]}, "run_times": {"this_property": ["The learned potential PET-OMAD, relaxation, and quasi-harmonic phonons in supercells (16-atom unit cell): 2.5 min on 4 vCPUs (AMD EPYC).", "The learned potential PET-MAD, relaxation, and quasi-harmonic phonons in supercells (16-atom unit cell): 3.6 min on 4 vCPUs (AMD EPYC).", "The learned potential PET-OMat, relaxation, and quasi-harmonic phonons in supercells (16-atom unit cell): 2.5 min on 4 vCPUs (AMD EPYC).", "r²SCAN single point, 14 runs (16 atoms, 175 k-points): 25 to 36 s each on 4 vCPUs (AMD EPYC), summing to 7.2 min.", "r²SCAN single point, 12 runs (64 atoms, 24 k-points): 70 s to 2.0 min each on 16 vCPUs (AMD EPYC), summing to 20 min.", "Together these used 6.3 vCPU-hours."]}}